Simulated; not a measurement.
{"formula": "BaMg2Se3", "space_group": "Immm", "property": "surface energy and band edges", "of": {"face": "(0 0 1)", "terminations": ["Mg, with Se at 0.09 Å beneath it as cut", "BaSe, with Mg at 2.58 Å beneath it as cut"]}, "method": {"name": "r²SCAN+rVV10 on a slab, with HSE06 for the band edges that are marked so", "program": "dft", "known_error": "In our tests on ten faces, ionisation energies were on average 0.4 eV off in HSE06 and 0.8 in r²SCAN, and up to 1.1 and 1.7 too low (MgO), and seven faces' affinities 0.3 and 0.4 eV off on average, and up to 0.9 and 1.2; the surface energy is untested."}, "notes": ["The cut breaks 8.7 Ba–Se (3.40 Å) and 4.3 Mg–Se (2.58 Å) bonds per nm², for the two new faces together.", "The slab's two sides differ, so its energy and stress are their means, and any pair of numbers is in the order of the terminations.", "The slab is bare and stoichiometric. A learned potential (PET-OMat) chose its cut and starting positions, from which r²SCAN+rVV10 relaxed it, with its middle held. A reconstruction may have been missed.", "The remaining notes are on the crystal's structure and ground state.", "The gap in r²SCAN+rVV10 is typically 20 to 30% too narrow, by our tests."], "values": {"mean_surface_energy_J_per_m2": 0.6, "ionisation_energy_eV": [5.08, 4.43], "electron_affinity_eV": [3.11, 2.46], "ionisation_energy_hse06_eV": [5.33, 4.68], "electron_affinity_hse06_eV": [2.9, 2.25], "mean_tensile_surface_stress_averaged_over_directions_N_per_m": 1.0, "outer_atoms_move_out_from_slab_middle_A": [{"Mg": -0.21}, {"Ba": -0.18, "Se": 0.07}]}, "structure": {"cell": {"a": 4.222, "b": 5.46, "c": 13.593}, "sites": [["Ba", "2a", 0, 0, 0], ["Mg", "4i", 0, 0, 0.31], ["Se", "2c", 0.5, 0.5, 0], ["Se", "4j", 0.5, 0, 0.1963]], "relaxed_in": "r²SCAN+rVV10", "starting_structure": "a calculated one from the Alexandria database", "slab": {"atoms": 18, "thickness_A": 20.4, "surface_cell": {"a": 4.22, "b": 5.46, "gamma": 90.0}}}, "ground_state": {"method": "r²SCAN+rVV10", "program": "dft", "energy_above_hull_meV_per_atom": 34, "magnetic_order": "none"}, "run_times": {"this_property": ["The learned potential PET-OMat, first guess at the structure, which DFT may not use (6 atoms): 8 s on 4 vCPUs (AMD EPYC).", "The learned potential PET-OMat, screening and relaxations of candidate slabs, 3 runs (at most 128 atoms): from 32 s (1 face) to 3.2 min (13 faces) on 16 vCPUs (AMD EPYC), summing to 4.5 min.", "r²SCAN+rVV10 relaxation in a fixed cell, 5 runs (cell with vacuum): from 13 s (18 atoms, 12 k-points, 5 steps) to 56 s (48 atoms, 6 k-points, 4 steps) on 16 vCPUs, summing to 2.6 min.", "r²SCAN+rVV10 relaxation in a fixed cell (12 atoms, 12 k-points, cell with vacuum, 4 steps): 39 s on 4 vCPUs (Intel Xeon).", "r²SCAN+rVV10 single point, 5 runs (cell with vacuum): from 16 s (30 atoms, 10 k-points) to 36 s (36 atoms, 4 k-points) on 16 vCPUs (Intel Xeon), summing to 2.4 min.", "r²SCAN+rVV10 single point, 8 runs: from 6 s (6 atoms, 90 k-points) to 31 s (18 atoms, 20 k-points, cell with vacuum) on 4 vCPUs (Intel Xeon), summing to 2.0 min.", "r²SCAN+rVV10 single point with band energies, 3 runs (cell with vacuum): from 26 s (18 atoms, 20 k-points, bands at 33 k-points) to 62 s (42 atoms, 10 k-points, bands at 21 k-points) on 16 vCPUs, summing to 2.3 min.", "r²SCAN+rVV10 single point with band energies, 2 runs (6 atoms, bands at 1 k-point): 6 s (72 k-points) and 9 s (48 k-points) on 4 vCPUs (Intel Xeon).", "HSE06 single point with band energies (6 atoms, 72 k-points, bands at 3 k-points): 13 s on 16 vCPUs (AMD EPYC).", "HSE06 single point, 3 runs (cell with vacuum): from 14 s (12 atoms, 9 k-points) to 2.1 min (36 atoms, 4 k-points) on 16 vCPUs (Intel Xeon), summing to 3.0 min.", "Together these used 4.2 vCPU-hours.", "These runs were for 3 cuts of its faces together."]}}